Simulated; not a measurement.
{"formula": "Ba7Zr(BO3)6", "space_group": "R-3", "property": "electronic permittivity and Born charges", "method": {"name": "HSE06 perturbation theory, with the ions held, on the structure from r²SCAN", "program": "dft", "known_error": "In our tests of HSE06 on 19 crystals without moments, the electronic permittivity was typically 2% from the measured one, and at worst 35% too low."}, "notes": ["The indices and the reflectance, at normal incidence, hold well below the gap and above the vibrations, and the polarisability is by Clausius and Mossotti's relation. A single permittivity is a mean over directions, and the single index and the reflectance follow from the mean electronic permittivity. The principal indices are listed lowest first, and the birefringence is their spread.", "Tensors have x along a and y in the plane of a and b, and a Born tensor is that of the atom at its site's listed position, with a row for each direction of the field. An element's sites are numbered in the structure's order.", "The structure's stability wasn't tested in HSE06.", "The remaining notes are on the crystal's structure and ground state.", "The gap in r²SCAN is typically 20 to 30% too narrow, by our tests."], "values": {"electronic_permittivity": 3.02, "refractive_index": 1.74, "principal_refractive_indices": [1.733, 1.733, 1.747], "birefringence": 0.014, "reflectance_below_the_gap": 0.073, "electronic_polarisability_Å3_per_formula_unit": 46.5, "electronic_permittivity_tensor": [[3.0, 0, 0], [0, 3.0, 0], [0, 0, 3.05]], "born_charges_e": [{"site": "Ba1", "mean": 2.73, "tensor": [[2.54, -0.07, 0], [0.07, 2.54, 0], [0, 0, 3.09]]}, {"site": "Ba2", "mean": 2.67, "tensor": [[2.74, 0.26, 0.21], [0.22, 2.74, 0.09], [0.25, -0.01, 2.55]]}, {"site": "Zr", "mean": 5.13, "tensor": [[5.16, 0.01, 0], [-0.01, 5.16, 0], [0, 0, 5.07]]}, {"site": "B", "mean": 2.1, "tensor": [[2.46, -0.79, -0.2], [-0.76, 1.25, -1.05], [-0.29, -0.78, 2.6]]}, {"site": "O1", "mean": -1.96, "tensor": [[-2.27, 0.43, -0.26], [0.52, -1.91, 0.37], [-0.28, 0.32, -1.71]]}, {"site": "O2", "mean": -2.15, "tensor": [[-1.63, 0.26, -0.2], [0.26, -2.13, 1.02], [-0.25, 1.1, -2.7]]}, {"site": "O3", "mean": -1.98, "tensor": [[-1.85, -0.13, -0.01], [-0.22, -1.97, -0.31], [-0.15, -0.28, -2.11]]}]}, "structure": {"cell": {"a": 13.146, "c": 9.697}, "sites": [["Ba", "3a", 0, 0, 0], ["Ba", "18f", 0.0396, 0.4667, 0.309], ["Zr", "3b", 0, 0, 0.5], ["B", "18f", 0.0583, 0.1952, 0.248], ["O", "18f", -0.0032, 0.7459, 0.7961], ["O", "18f", 0.0382, 0.1495, 0.3839], ["O", "18f", 0.0443, 0.8656, 0.1677]], "relaxed_in": "r²SCAN", "starting_structure": "a guess, made by putting other elements into another crystal's structure, and relaxing or resizing it with learned potentials"}, "ground_state": {"method": "r²SCAN", "program": "dft", "energy_above_hull_meV_per_atom": 0, "magnetic_order": "none"}, "run_times": {"this_property": ["HSE06 single point (32 atoms, 2×2×2 k-mesh): 13 s on 16 vCPUs (AMD EPYC).", "HSE06 DFPT permittivity and Born charges with their ground state (32 atoms, 2×2×2 k-mesh, further k-points of its own for the field's response): 58 s on 16 vCPUs (AMD EPYC).", "Together these used 19 vCPU-minutes."]}}